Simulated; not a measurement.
{"formula": "La2Y3Sn4", "space_group": "P2_1/c", "property": "orbital make-up of the electronic states", "method": {"name": "r²SCAN, with Löwdin's projections of the states", "program": "our DFT code", "known_error": "In our tests on 61 crystals, our DFT code and VASP agreed within 0.05 eV on a centre and 1 point on a share nine times in ten, but another choice of orbitals often changes a share by 10 to 60% of itself, and typically moves a centre by 0.1 eV, or by 0.3 for an early metal's d and 0.7 for a metal's p."}, "notes": ["Our DFT code projects the states on free atoms' orbitals, made orthogonal by Löwdin's method, and our own script averages over energy, so counts and shares are approximate.", "A shell's centre is the mean energy of the middle 80% of its filled states, over all its element's atoms, and its marks are the means around their 10% and 90% points. Its count includes its share of the bonds, so a formally empty shell has one too.", "Energies are from the Fermi level, and states are counted down to −12 eV, or −17 for La 5d, Y 4d, Sn 5s and Sn 5p. A shell may have gaps between its marks, so its centre is a mean and needn't be a level. Weight in a distant band can pull a mark far out, and the centre too.", "Densities of states are of both spins, and are converged to about 5%, except beside narrow peaks and in dips. Those at the Fermi level are averaged over about 0.1 eV, so beside a steep edge they take in its tail.", "The rest of the states lies in shells that aren't named, such as most elements' outer s, or in no orbital, as between the atoms. Most metals' empty p shells aren't projected on, so their neighbours' counts and shares take in part of that weight.", "The d shells of La and Y are wide enough to take in part of the neighbours' states, so their weight in the filled states and at the Fermi level can be too high.", "The f shell of La is empty in the free atom, so its count is mixed in from other states, and its weight in the filled states and at the Fermi level depends much on the projection.", "These states are calculated without spin–orbit coupling, which would split Sn 5p."], "structure": {"cell": {"a": 8.456, "b": 8.399, "c": 8.186, "beta": 111.02}, "sites": [["La", "4e", 0.3064, 0.1795, 0.4384], ["Y", "2a", 0, 0, 0], ["Y", "4e", 0.2541, 0.6631, 0.261], ["Sn", "4e", 0.006, 0.1345, 0.6355], ["Sn", "4e", 0.414, 0.5413, 0.6613]], "relaxed_in": "r²SCAN", "starting_structure": "a calculated one from the Alexandria database"}, "values": {"filled_shells": {"La 5d": {"electrons_per_atom": 2.0, "centre_eV": -1.74, "lower_mark_eV": -5.8, "upper_mark_eV": -0.3}, "La 4f": {"electrons_per_atom": 0.1, "centre_eV": -1.15, "lower_mark_eV": -3.6, "upper_mark_eV": -0.2}, "Y 4d": {"electrons_per_atom": 2.0, "centre_eV": -1.78, "lower_mark_eV": -5.9, "upper_mark_eV": -0.2}, "Sn 5s": {"electrons_per_atom": 1.4, "centre_eV": -7.13, "lower_mark_eV": -8.1, "upper_mark_eV": -5.6}, "Sn 5p": {"electrons_per_atom": 3.1, "centre_eV": -1.8, "lower_mark_eV": -3.3, "upper_mark_eV": -0.7}}, "states_at_the_fermi_level_per_eV_per_atom": 0.52, "mean_states_per_eV_per_atom_in_ranges_from_the_fermi_level": {"−1.5 to 0 eV": 0.81, "−0.3 to 0 eV": 0.75, "0 to 0.3 eV": 0.44, "0 to 1.5 eV": 0.65}, "shares_at_the_fermi_level_percent": {"Y 4d": 42, "Sn 5p": 26, "La 5d": 23, "La 4f": 3, "Sn 5s": 1, "the rest": 4}, "states_at_the_fermi_level_per_eV_per_atom_of_its_element": {"La 5d": 0.54, "La 4f": 0.074, "Y 4d": 0.66, "Sn 5s": 0.016, "Sn 5p": 0.31}}, "ground_state": {"method": "r²SCAN", "program": "our DFT code", "energy_above_hull_meV_per_atom": 0, "magnetic_order": "none"}, "notes_on_the_results": {"notes": ["Within 1.5 eV of the Fermi level the density of states, per eV and atom and averaged over about 0.1 eV, is highest (1.37) at −1.45 eV. It stays above half of that from −2.08 to −0.83 eV, which reaches beyond those 1.5 eV. Within 1.5 eV of the Fermi level it is lowest (0.23) at −0.55 eV."]}, "run_times": {"this_property": ["Our DFT code, r²SCAN single point with density of states (18 atoms, 5×5×5 k-mesh, 648-point k-mesh for the density of states): 1.8 min on 16 vCPUs (AMD EPYC)."]}}